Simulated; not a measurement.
{"formula": "Mo2O4(SO4)", "space_group": "P2_1", "property": "orbital make-up of the electronic states", "method": {"name": "r²SCAN+U (U = 2.7 eV on Mo), with Löwdin's projections of the states", "program": "our DFT code", "known_error": "In our tests on eleven compounds of Cr to Ni, VASP's U, which acts on other orbitals than our DFT code's, gave the d states 1 to 9 points more of the valence edge, in one made the lowest empty state another band's, and moved the d states' centre up by up to 0.4 eV and the anion's p down by up to 0.6 in the five where those were compared, while another choice of orbitals often changes a share by 10 to 60% of itself."}, "notes": ["Our DFT code projects the states on free atoms' orbitals, made orthogonal by Löwdin's method, and our own script averages over energy, so counts and shares are approximate.", "A shell's centre is the mean energy of the middle 80% of its filled states, over all its element's atoms, and its marks are the means around their 10% and 90% points. Its count includes its share of the bonds, so a formally empty shell has one too.", "What a shell has below the lowest energy that is counted, as in the 2s bands of N, O and F, is left out, so its count can be short.", "Energies are from the valence-band top, and states are counted down to −12 eV. A shell may have gaps between its marks, so its centre is a mean and needn't be a level. Weight in a distant band can pull a mark far out, and the centre too.", "The U lowers the filled states of the shell that it acts on and raises the empty ones, so these figures depend on its size.", "The shares of the highest filled and the lowest empty state are means over any states that are degenerate with them. Those within 0.3 eV can differ, since a flatter band nearby can outweigh that state.", "The rest of the states lies in shells that aren't named, such as most elements' outer s, or in no orbital, as between the atoms. Most metals' empty p shells aren't projected on, so their neighbours' counts and shares take in part of that weight.", "The remaining notes are on the crystal's structure and ground state.", "The gap in r²SCAN+U may be too narrow, but a U on Mo or W can also open a gap in a crystal that is really a metal.", "r²SCAN+U can choose the wrong magnetic order, or give one to a crystal that really has none."], "caution": "The crystal's structure or ground state is in some doubt; see the notes after the results.", "values": {"filled_shells": {"Mo 4d": {"electrons_per_atom": 3.6, "centre_eV": -5.02, "lower_mark_eV": -7.9, "upper_mark_eV": -0.5}, "S 3p": {"electrons_per_atom": 1.2, "centre_eV": -8.28, "lower_mark_eV": -9.1, "upper_mark_eV": -4.7}, "O 2p": {"electrons_per_atom": 4.8, "centre_eV": -4.65, "lower_mark_eV": -8.2, "upper_mark_eV": -2.3}}, "shares_within_0.3_eV_of_the_valence_band_top_percent": {"Mo 4d": 61, "O 2p": 36, "the rest": 3}, "shares_within_0.3_eV_of_the_conduction_band_bottom_percent": {"Mo 4d": 71, "O 2p": 25, "S 3p": 1, "the rest": 3}, "shares_of_the_highest_filled_state_percent": {"Mo 4d": 55, "O 2p": 41, "the rest": 3}, "shares_of_the_lowest_empty_state_percent": {"Mo 4d": 65, "O 2p": 31, "the rest": 4}}, "structure": {"cell": {"a": 5.336, "b": 17.548, "c": 6.65, "beta": 90.23}, "sites": [["Mo", "2a", 0.001, 0, 0.2567], ["Mo", "2a", 0.0151, 0.6645, 1.1037], ["Mo", "2a", 0.5079, 0.5771, 0.4108], ["Mo", "2a", 0.4989, -0.2554, 0.7626], ["S", "2a", 0.0194, -0.1868, 0.451], ["S", "2a", 0.4776, 0.9318, 0.9494], ["O", "2a", 0.0029, 0.0783, 0.0856], ["O", "2a", 0.0146, 0.767, 1.2652], ["O", "2a", 0.2784, 1.02, 0.3856], ["O", "2a", 0.1734, 0.2883, 0.4081], ["O", "2a", 0.208, 0.5355, 0.5636], ["O", "2a", 0.2011, 0.1192, 0.7256], ["O", "2a", -0.0345, 0.8925, 0.3922], ["O", "2a", 0.2716, 0.8102, 0.5429], ["O", "2a", 0.466, 0.3519, 0.1015], ["O", "2a", 0.2994, 0.6333, 0.2101], ["O", "2a", 0.2844, 0.21, 1.0598], ["O", "2a", 0.3313, 0.4587, -0.0914], ["O", "2a", 0.2205, 0.7253, 0.8896], ["O", "2a", 0.2252, -0.0651, 1.0399], ["O", "2a", 0.5037, 0.1678, 0.4068], ["O", "2a", 0.4842, 0.976, 0.7622]], "relaxed_in": "r²SCAN+U (U = 2.7 eV on Mo)", "starting_structure": "a guess, made by putting other elements into another crystal's structure, and relaxing or resizing it with learned potentials"}, "ground_state": {"method": "r²SCAN+U", "program": "our DFT code", "energy_above_hull_meV_per_atom": 5, "magnetic_order": "antiferromagnetic"}, "notes_on_the_results": {"notes": ["The remaining notes are on the crystal's structure and ground state.", "The crystal's relaxation moved far from the starting structure.", "The electrons with a U may settle in several states, and this is the lowest that a search found in this cell."]}, "run_times": {"this_property": ["Our DFT code, r²SCAN+U single point with density of states (88 atoms, 48 k-points, 196-point k-mesh for the density of states, spin-polarised): 22 min on 32 vCPUs (Intel Xeon)."]}}